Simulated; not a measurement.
{"formula": "BaNb2Xe5F22", "space_group": "Fmmm", "property": "electric field gradients and quadrupole couplings", "method": {"name": "r²SCAN", "program": "dft", "known_error": "In our tests on 74 crystals, 83 quadrupole couplings of various elements lay typically 10% from the measured ones, and within 25% four times in five, though small ones can be far off."}, "notes": ["The gradients are for atoms at rest. Vzz is the tensor's principal value of largest size. A coupling is the size of eQVzz/h, for the isotope's tabulated quadrupole moment Q (Stone, IAEA, INDC(NDS)-0833, 2021). A site's number counts its element's sites in the structure's order.", "Spin–orbit coupling is left out, which can move the gradients at and beside Xe. In our tests it moved some heavy elements' by next to nothing, and Bi's in Bi₂Se₃ by over half.", "The remaining notes are on the crystal's structure and ground state.", "The gap of a halide in r²SCAN is typically 25 to 35% too narrow, by our tests."], "structure": {"cell": {"a": 12.28, "b": 13.81, "c": 13.705}, "sites": [["Ba", "4a", 0, 0, 0], ["Nb", "8d", 0.25, 0, 0.25], ["Xe", "4b", 0, 0, 0.5], ["Xe", "8c", 0, 0.25, 0.25], ["Xe", "8e", 0.25, 0.25, 0], ["F", "8h", 0, 0.3547, 0], ["F", "16m", 0, 0.1786, 0.1216], ["F", "16n", 0.1234, 0, 0.1683], ["F", "16o", 0.185, 0.1161, 0], ["F", "32p", 0.1845, 0.0973, 0.3283]], "relaxed_in": "r²SCAN", "starting_structure": "a calculated one from the Materials Project"}, "values": {"sites": {"Ba": {"Vzz_1e21_V_per_m2": 6.38, "asymmetry": 0.13, "isotope": "137Ba", "quadrupole_coupling_size_MHz": 36.4, "highest_NQR_line_MHz": 18.2}, "Nb": {"Vzz_1e21_V_per_m2": 3.28, "asymmetry": 0.0, "Vzz_axis": "towards a neighbouring F", "isotope": "93Nb", "quadrupole_coupling_size_MHz": 25.3, "highest_NQR_line_MHz": 4.22}, "Xe1": {"Vzz_1e21_V_per_m2": 237, "asymmetry": 0.01, "isotope": "131Xe", "quadrupole_coupling_size_MHz": 652, "highest_NQR_line_MHz": 326}, "Xe2": {"Vzz_1e21_V_per_m2": 248, "asymmetry": 0.02, "isotope": "131Xe", "quadrupole_coupling_size_MHz": 683, "highest_NQR_line_MHz": 342}, "Xe3": {"Vzz_1e21_V_per_m2": 252, "asymmetry": 0.02, "isotope": "131Xe", "quadrupole_coupling_size_MHz": 694, "highest_NQR_line_MHz": 347}, "F1": {"Vzz_1e21_V_per_m2": 23.7, "asymmetry": 0.01}, "F2": {"Vzz_1e21_V_per_m2": 24.3, "asymmetry": 0.02}, "F3": {"Vzz_1e21_V_per_m2": 4.77, "asymmetry": 0.02}, "F4": {"Vzz_1e21_V_per_m2": 24.0, "asymmetry": 0.05}, "F5": {"Vzz_1e21_V_per_m2": 3.04, "asymmetry": 0.11}}}, "ground_state": {"method": "r²SCAN", "program": "dft", "energy_above_hull_meV_per_atom": 0, "magnetic_order": "none"}, "notes_on_the_results": {"notes": ["Among the atoms of Nb, Vzz lies along 2 different directions.", "By Löwdin's projections, Nb's d orbitals hold 2.66 electrons, and dxy + dx²−y² − (dxz + dyz)/2 − dz² is +0.02, with z along the axis of Vzz. These counts move charge from anions to cations, so they compare only between sites with like neighbours, and to about 0.03 electron. A positive imbalance makes Vzz more positive, but uneven p orbitals, which aren't counted, often outweigh it."]}, "run_times": {"this_property": ["r²SCAN single point with electric field gradients (30 atoms, 4×4×4 k-mesh): 18 s on 16 vCPUs (AMD EPYC).", "r²SCAN single point (30 atoms, 4×4×4 k-mesh): 17 s on 16 vCPUs (AMD EPYC).", "Together these used 9.3 vCPU-minutes."]}}